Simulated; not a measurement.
{"formula": "Rb3Ce2AcTe6", "space_group": "C2/m", "property": "refractive index and optical absorption", "method": {"name": "r²SCAN+rVV10 by independent particles, moved to HSE06's gap, without excitons, local fields, phonons or spin–orbit coupling", "program": "dft", "known_error": "We have no test on magnets, and in our tests on 54 other crystals with direct gaps over 1.2 eV, it missed the refractive index measured below the gap by 3% on average."}, "notes": ["Spin–orbit coupling, which is left out, splits a partly filled f shell, and may change the gap and this spectrum markedly.", "The onsets share the error of HSE06's gap. We have no test on such magnets, and in our tests on 44 magnetic insulators of 3d metals HSE06 missed the measured gap by 0.7 eV on average.", "Coordinates of k are in the reciprocal axes of the conventional cell.", "The remaining notes are on the crystal's structure and ground state.", "r²SCAN leaves the 4f electron of trivalent Ce at the Fermi level, which can make an insulator a metal. A partly filled 4f shell has several states in r²SCAN, and a calculation can end in one that is up to 0.1 eV per atom above the lowest.", "r²SCAN+rVV10 can choose the wrong magnetic order, or give one to a crystal that really has none."], "caution": "Some of these results are doubtful; see the notes after them.", "structure": {"cell": {"a": 8.195, "b": 14.195, "c": 8.854, "beta": 107.99}, "sites": [["Rb", "2a", 0, 0, 0], ["Rb", "4g", 0, 0.3358, 0], ["Ce", "4h", 0, 0.167, 0.5], ["Ac", "2d", 0, 0.5, 0.5], ["Te", "4i", 0.2272, 0, 0.7102], ["Te", "8j", 0.2419, 0.3286, 0.7111]], "relaxed_in": "r²SCAN+rVV10", "starting_structure": "a calculated one from the Alexandria database"}, "values": {"refractive_index_at_long_wavelengths": 2.2, "electronic_permittivity": 4.82, "refractive_index_at_589_nm": 2.3, "refractive_index_at_589_nm_by_polarisation": {"perpendicular to the ab plane": 2.21, "along b": 2.35, "along a": 2.35}, "birefringence_at_long_wavelengths": 0.107, "birefringence_at_589_nm": 0.138, "abbe_number": null, "onset_of_direct_absorption_at_1_per_μm_eV": 3.66, "onset_above_band_gap_eV": 1.3, "onset_of_direct_absorption_at_10_per_μm_eV": 4.12, "direct_absorption_at_589_nm_per_μm": 0, "efficiency_of_an_ideal_solar_cell_0.5_μm_thick_by_direct_absorption_percent": 2.1}, "ground_state": {"method": "r²SCAN+rVV10", "program": "dft", "energy_above_hull_meV_per_atom": 3, "magnetic_order": "antiferromagnetic"}, "notes_on_the_results": {"notes": ["Every transition is moved up by 1.62 eV, which makes the least direct gap 2.70 eV, as in HSE06. The band gap in HSE06 is 2.36 eV, and without phonons nothing is absorbed between the two.", "The transition across r²SCAN+rVV10's least direct gap, at the zone-boundary point k = (0, 1, 0.5), is forbidden or nearly so: its Kane energy 2|p|²/m is under 0.01 eV. The first transition at that point whose mean Kane energy is 1 eV or more lies 1.90 eV higher.", "Direct absorption that is under 1 per μm, but can still matter in a thick piece, begins at the least direct gap of 2.70 eV.", "Some polarisation reaches 1 per μm at 3.64 eV, and at 3.77 eV all of them do, a spread of 0.13 eV. The first polarisation lies along b and the last perpendicular to the ab plane, 90° apart.", "Up to 10 eV, the mean ε₂, smoothed by 0.1 eV, has peaks of 7.7 at 4.7 eV and 8.6 at 6.9 eV.", "The mean index rises by 0.0909 from 656 to 486 nm, for an Abbe number of 14.4, which doesn't count, since the crystal absorbs at or near those wavelengths.", "Sunlight (AM1.5G) offers 8.0 mA/cm² above the band gap of 2.36 eV, of which a film 500 nm thick on a mirror, with no reflection at its front, absorbs 1.2 by direct transitions. With only the radiative loss of a perfect absorber with that gap, a film's efficiency would be 2.1%. With so indirect a gap a real film also absorbs with a phonon's help, as silicon does, and could be far more efficient. That is as uncertain as the absorption near the edge.", "The shift exceeds the gap that it corrects, so the strength of the absorption near the edge is uncertain. Where that absorption is strong, the index is uncertain too, even at long wavelengths. In a magnet one shift for all transitions is crude, and those within an ion's own shell, which colour many such crystals, are missing. If p, d or f levels of Te form a band edge, spin–orbit coupling mixes them, which can brighten a weak or forbidden transition, though not one that parity forbids, and can shrink the spread between polarisations. r²SCAN+rVV10 misplaces the f levels of Ce, so the transitions from or to them are unreliable.", "The remaining notes are on the crystal's structure and ground state.", "Beside the open 4f shell of trivalent Ce, the gap in r²SCAN+rVV10 usually opens at the 4f levels, and one of this size was typically a third of HSE06's in our tests."]}, "run_times": {"this_property": ["HSE06 single point with band energies (12 atoms, 12 k-points, bands at 6 k-points, spin-polarised): 5.3 min on 32 vCPUs (Intel Xeon).", "r²SCAN+rVV10 single point with independent-particle optics, 2 runs (12 atoms, 100 k-points, spin-polarised): 3.1 min (1 k-point for the optics, 58 empty bands) and 31 min (118 empty bands, k·p interpolation between the k-points) on 16 vCPUs (Intel Xeon).", "Together these used 12 vCPU-hours."]}}